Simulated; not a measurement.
{"formula": "Sc4GaC2Sb", "space_group": "P-6m2", "property": "plasma frequency and Fermi velocity", "method": {"name": "r²SCAN", "program": "The DFT code and BoltzTraP2 26.3.1", "known_error": "In our tests on 28 metals, its plasma frequencies missed the measured ones by 13% in the median and were mostly too high, most of all in the magnets Fe and FeSn, at 1.7 and 2.6 times the measured."}, "notes": ["BoltzTraP2 interpolated the bands from 735 irreducible k-points. The sums over the Fermi surface are at 300 K, without spin–orbit coupling. The plasma frequency is Drude's, unscreened. All electrons are taken to have one mean free path λ, which isn't calculated. Correlations that make electrons heavier are left out."], "values": {"plasma_frequency_eV": 4.5, "rms_fermi_velocity_1e5_m_per_s": 8.09, "resistivity_times_mean_free_path_1e-16_ohm_m2": 21.3, "lowest_plasma_frequency_eV": 0.41, "highest_plasma_frequency_eV": 5.5, "resistivity_times_mean_free_path_along_best_axis_1e-16_ohm_m2": 14.3, "resistivity_times_mean_free_path_along_worst_axis_1e-16_ohm_m2": null}, "structure": {"cell": {"a": 3.364, "c": 14.364}, "sites": [["Sc", "2g", 0, 0, 0.3307], ["Sc", "2h", "1/3", "2/3", 0.161], ["Ga", "1a", 0, 0, 0], ["C", "2i", "2/3", "1/3", 0.2504], ["Sb", "1d", "1/3", "2/3", 0.5]], "relaxed_in": "r²SCAN", "starting_structure": "a calculated one from the Open Quantum Materials Database"}, "ground_state": {"method": "r²SCAN", "program": "dft", "energy_above_hull_meV_per_atom": 33, "magnetic_order": "none"}, "notes_on_the_results": {"notes": ["The plasma frequency is 5.50 eV in the ab plane and 0.41 along c, with a root mean square of 4.50. On their own k-mesh, these sums have 0.21 states per eV and atom at the Fermi level.", "The resistivity times λ is 14.3 × 10⁻¹⁶ Ω m² in the ab plane and 1200 along c, with a harmonic mean of 21.3. A product of over 999 isn't given as a value, since it is only rough, and the k-mesh's noise can make it far too low."]}, "run_times": {"this_property": ["r²SCAN single point with band energies, 2 runs (8 atoms, 432 k-points): 16 s (bands at 72 k-points) and 25 s (bands at 126 k-points) on 4 vCPUs (AMD EPYC).", "r²SCAN single point with band energies, 5 runs (8 atoms, 432 k-points): from 11 s (bands at 300 k-points) to 18 s (bands at 320 k-points) on 16 vCPUs (AMD EPYC), summing to 74 s.", "BoltzTraP2, band interpolation and Boltzmann transport, 4 runs (8 atoms, 4 bands): from 5 s (126 irreducible k-points) to 10 s (735 irreducible k-points) on 4 vCPUs (AMD EPYC), summing to 29 s.", "Together these used 24 vCPU-minutes."]}}